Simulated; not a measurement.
{"formula": "Na3Y2BiSe6", "space_group": "C2/m", "property": "relaxed structure and formation energy", "method": {"name": "r²SCAN+rVV10", "program": "dft"}, "notes": ["A learned potential took the relaxation's first steps, and DFT finished it. No distortion of lower symmetry was looked for, except any that an order of spins or orbitals brings, so the crystal may be unstable against one.", "The values with spin–orbit coupling rest on a further run, with no atom moved. All the others leave it out. In our tests on four compounds of Pb, formation energies lay 0.12 eV per atom below measured enthalpies on average without the coupling, and 0.03 below with it.", "The hull is built from a list of measured and predicted phases of these elements, in the same method. Most of those were relaxed by a learned potential and then loosely by DFT, which in a few left the potential's cell as it was.", "In our tests the cohesive energies of 22 transition metals missed by 0.4 eV per atom on average, and a compound carries its elements' errors in proportion.", "Without spin–orbit coupling, which lowers free atoms of Tl, Pb, Bi and Po, the cohesive energy is too high.", "A label such as Na1 counts that element's sites, in the structure's order.", "The formation energy is relative to bcc Na, hcp Y (ferromagnetic in r²SCAN+rVV10, unlike the real metal; the moments lower that metal by about 40 meV per Y atom), rhombohedral Bi and trigonal Se.", "Our list of phases has no other structure of this formula, so none was compared.", "Without spin–orbit coupling, the gap in r²SCAN+rVV10 of a compound of Pb, Bi or Po can be far wider than the real one, as it is in PbTe and Bi₂Te₃.", "With spin–orbit coupling a gap in r²SCAN+rVV10 is usually too narrow, so it needn't be nearer the real one than the gap without."], "structure": {"cell": {"a": 7.176, "b": 12.43, "c": 7.288, "beta": 109.17}, "sites": [["Na", "2a", 0, 0, 0], ["Na", "4g", 0, 0.3374, 0], ["Y", "4h", 0, 0.1672, 0.5], ["Bi", "2d", 0, 0.5, 0.5], ["Se", "4i", 0.2385, 0, 0.7351], ["Se", "8j", 0.2486, 0.3302, 0.736]], "relaxed_in": "r²SCAN+rVV10", "before_relaxation": {"source": "a calculated one from the Alexandria database", "space_group": "C2/m", "cell": {"a": 7.248, "b": 12.556, "c": 7.433, "beta": 108.98}, "sites": [["Na", "2a", 0, 0, 0], ["Na", "4g", 0, 0.3376, 0], ["Y", "4h", 0, 0.1672, 0.5], ["Bi", "2d", 0, 0.5, 0.5], ["Se", "4i", 0.237, 0, 0.7314], ["Se", "8j", 0.2476, 0.33, 0.7323]]}}, "values": {"formation_energy_eV_per_atom": -1.614, "energy_above_hull_meV_per_atom": 2, "cohesive_energy_eV_per_atom": 4.18, "band_gap_eV": 2.75, "gap_is_direct": false, "least_direct_gap_eV": 3.07, "density_g_per_cm3": 5.03, "volume_Å3_per_atom": 25.59, "magnetic_order": "none", "formation_energy_with_spin_orbit_eV_per_atom": -1.587, "band_gap_with_spin_orbit_eV": 2.29, "least_direct_gap_with_spin_orbit_eV": 2.36, "dimensions_of_bonding": 3, "is_polar": false, "nearest_neighbours_Å": {"Y–Se": 2.87, "Bi–Se": 2.93, "Na–Se": 2.97}, "neighbours": {"Na1": "6 Se (2 at 2.97 and 4 at 3.02 Å) [NaSe₆ octahedron, angles 86 to 94°]", "Na2": "6 Se (2 at 2.99, 2 at 3.00 and 2 at 3.02 Å) [NaSe₆ octahedron, angles 86 to 95°]", "Y": "6 Se at 2.87 Å [YSe₆ octahedron]", "Bi": "6 Se at 2.93 Å [BiSe₆ octahedron]", "Se1": "2 Y at 2.87 Å, 1 Bi at 2.93 Å and 3 Na (1 at 2.97 and 2 at 2.99 Å)", "Se2": "2 Y at 2.87 Å, 1 Bi at 2.93 Å and 3 Na (1 at 3.00 and 2 at 3.02 Å)"}, "lowest_mixture_of_other_formulas": [{"formula": "NaYSe2", "space_group": "R-3m", "share_of_atoms": 0.667, "formation_energy_eV_per_atom": -1.995, "structure_is_from": "the Materials Project"}, {"formula": "NaBiSe2", "space_group": "R-3m", "share_of_atoms": 0.333, "formation_energy_eV_per_atom": -0.859, "structure_is_from": "the Materials Project"}], "energy_above_that_mixture_meV_per_atom": 2}, "notes_on_the_results": {"notes": ["Through its 6 Se, each Na shares edges with 6 Na, 4 Y and 2 Bi, and corners with 4 Y and 2 Bi. Through its 6 Se, Y shares edges with 6 Na, 3 Y and 3 Bi, and corners with 6 Na. Through its 6 Se, Bi shares edges with 6 Na and 6 Y, and corners with 6 Na.", "No moments survive from a start with parallel spins.", "The band gap is indirect, from a point near k = (0.17, 0.25, 0.17) to the zone-boundary point k = (0, 1, 0). The least direct gap lies at the zone-boundary point k = (0, 1, 0). Here k is in the reciprocal axes of the conventional cell."], "on_the_method": {"known_error": "On compounds with a large volume per atom in our tests, it missed measured formation enthalpies by 0.06 eV per atom and volumes by 1.7% on average. Its competing phases and elements may have used any of our builds. Put on one zero, their energies agreed within 0.13 meV per atom in nine of ten, but about one magnetic run in fifty ended in another state."}}, "run_times": {"relaxation_and_ground_state": ["The learned potential PET-MAD, first guess at the structure, which DFT may not use (12 atoms): 14 s on 4 vCPUs (Intel Xeon).", "r²SCAN+rVV10 single point, 2 runs (12 atoms): 16 s (3×3×3 k-mesh) and 25 s (32 k-points, spin-polarised) on 4 vCPUs (Intel Xeon).", "r²SCAN+rVV10 single point (12 atoms, 135 k-points): 10 s on 16 vCPUs (Intel Xeon).", "r²SCAN+rVV10 relaxation (12 atoms, 32 k-points, 5 steps): 7 s on 16 vCPUs (AMD EPYC).", "r²SCAN+rVV10 single point with band energies, 2 runs (12 atoms, 36 k-points): 13 s (bands at 36 k-points) and 15 s (bands at 80 k-points) on 16 vCPUs (Intel Xeon).", "r²SCAN+rVV10+SOC single point with band energies, 2 runs (12 atoms, 3×3×3 k-mesh): 11 s (with a search for the band edges over many further k-points) and 17 s (bands at 12 k-points) on 16 vCPUs (Intel Xeon).", "Together these used 23 vCPU-minutes."]}}